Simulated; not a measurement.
{"formula": "CuF3", "space_group": "Im-3", "property": "infrared spectrum", "method": {"name": "r²SCAN, from the harmonic vibrations at Γ and the Born charges, with those charges from Berry phases, and with the electronic permittivity in HSE06", "program": "dft", "known_error": "In our tests of r²SCAN on 200 measured infrared and Raman lines of 41 crystals, half of the frequencies were within 1.6% and nine in ten within 7%, soft ones worst, but no intensity was compared with a measurement; none of those tests was on a magnet."}, "notes": ["In our tests HSE06's electronic permittivity was 5% below the measured one in MnO, and 7 to 25% below PBEsol+U's in four oxides.", "By symmetry, the optical modes are 2Ag + 2Eg + 4Tg, seen in Raman spectra alone; 7Tu, seen in infrared spectra alone; and 2Au + 2Eu, seen in neither.", "Only a few kinds of bond are examined in naming a mode's motion, so it may also stretch others.", "The lines are at their harmonic, transverse frequencies. Stability away from Γ wasn't calculated. Intensities are areas, averaged over directions and for a mole of the formula as it's written. A relative one has the largest as 100, and is null where symmetry forbids the line. Only the main shares of the kinetic energy are given.", "The remaining notes are on the crystal's structure and ground state.", "r²SCAN can choose the wrong magnetic order, or give one to a crystal that really has none."], "caution": "The crystal's structure or ground state is in some doubt; see the notes after the results.", "values": {"infrared_active_lines": 7, "strongest_line_cm-1": 548, "its_intensity_km_per_mol": 1399, "total_intensity_km_per_mol": 1628, "highest_polar_longitudinal_frequency_cm-1": 655, "lines": [{"frequency_cm-1": 112, "symmetry": "Eg", "relative_intensity": null, "raman_active": true, "kinetic_energy": "F 100%"}, {"frequency_cm-1": 158, "symmetry": "Au", "relative_intensity": null, "raman_active": false, "kinetic_energy": "Cu 81%, F 19%"}, {"frequency_cm-1": 159, "symmetry": "Eu", "relative_intensity": null, "raman_active": false, "kinetic_energy": "Cu 81%, F 19%"}, {"frequency_cm-1": 170, "symmetry": "Tg", "relative_intensity": null, "raman_active": true, "kinetic_energy": "F 100%"}, {"frequency_cm-1": 187, "symmetry": "Tu", "relative_intensity": 0, "raman_active": false, "kinetic_energy": "F 90%"}, {"frequency_cm-1": 208, "symmetry": "Ag", "relative_intensity": null, "raman_active": true, "kinetic_energy": "F 100%"}, {"frequency_cm-1": 215, "symmetry": "Tu", "relative_intensity": 1, "raman_active": false, "kinetic_energy": "F 77%, Cu 23%"}, {"frequency_cm-1": 229, "symmetry": "Tu", "relative_intensity": 0, "raman_active": false, "kinetic_energy": "F 85%, Cu 15%"}, {"frequency_cm-1": 240, "symmetry": "Tg", "relative_intensity": null, "raman_active": true, "kinetic_energy": "F 100%"}, {"frequency_cm-1": 268, "symmetry": "Tu", "relative_intensity": 13, "raman_active": false, "kinetic_energy": "F 61%, Cu 39%"}, {"frequency_cm-1": 273, "symmetry": "Ag", "relative_intensity": null, "raman_active": true, "kinetic_energy": "F 100%"}, {"frequency_cm-1": 314, "symmetry": "Eg", "relative_intensity": null, "raman_active": true, "kinetic_energy": "F 100%"}, {"frequency_cm-1": 386, "symmetry": "Tu", "relative_intensity": 0, "raman_active": false, "kinetic_energy": "Cu 73%, F 27%"}, {"frequency_cm-1": 390, "symmetry": "Tu", "relative_intensity": 2, "raman_active": false, "kinetic_energy": "Cu 71%, F 29%"}, {"frequency_cm-1": 473, "symmetry": "Tg", "relative_intensity": null, "raman_active": true, "kinetic_energy": "F 100%", "motion": "stretches Cu–F"}, {"frequency_cm-1": 533, "symmetry": "Au", "relative_intensity": null, "raman_active": false, "kinetic_energy": "F 81%, Cu 19%", "motion": "stretches Cu–F"}, {"frequency_cm-1": 541, "symmetry": "Eu", "relative_intensity": null, "raman_active": false, "kinetic_energy": "F 81%, Cu 19%", "motion": "stretches Cu–F"}, {"frequency_cm-1": 545, "symmetry": "Tg", "relative_intensity": null, "raman_active": true, "kinetic_energy": "F 100%", "motion": "stretches Cu–F"}, {"frequency_cm-1": 548, "symmetry": "Tu", "relative_intensity": 100, "raman_active": false, "kinetic_energy": "F 83%, Cu 17%", "motion": "stretches Cu–F"}]}, "structure": {"cell": {"a": 7.2}, "sites": [["Cu", "8c", 0.25, 0.25, 0.25], ["F", "24g", 0, 0.1943, 0.297]], "relaxed_in": "r²SCAN", "starting_structure": "a calculated one from the Open Quantum Materials Database"}, "ground_state": {"method": "r²SCAN", "program": "dft", "energy_above_hull_meV_per_atom": 12, "magnetic_order": "antiferromagnetic"}, "notes_on_the_results": {"notes": ["The Born charges, as means over directions and each element's atoms, are 3.43 for Cu and −1.14 for F. A line's dipole needn't follow from the mean Born charges, since their principal values run from −2.55 to −0.42 for F. A flat surface's strongest phonon polariton, at which the permittivity is −1, lies at 635 cm⁻¹.", "The remaining notes are on the crystal's structure and ground state.", "The crystal lies 12 meV per atom above another structure of this formula, one from our own calculations in space group R-3c.", "Without a U, the gap in r²SCAN of a compound with moments on an open d shell can be several times too narrow."]}, "run_times": {"this_property": ["r²SCAN finite-difference Γ-point phonons with their ground state (32 atoms, 54 k-points, spin-polarised): 3.5 min on 16 vCPUs (Intel Xeon).", "r²SCAN single point with Berry-phase polarisation, 6 runs (32 atoms, 4×4×4 k-mesh, spin-polarised): 11 to 87 s each on 16 vCPUs (Intel Xeon), summing to 6.6 min.", "HSE06 single point (32 atoms, 3×3×3 k-mesh, spin-polarised): 2.0 min on 16 vCPUs (Intel Xeon).", "HSE06 DFPT permittivity and Born charges with their ground state (32 atoms, 3×3×3 k-mesh, further k-points of its own for the field's response, spin-polarised): 9.8 min on 32 vCPUs (Intel Xeon).", "Together these used 8.5 vCPU-hours."]}}